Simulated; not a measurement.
{"material": "amorphous Si₈₇N₁₃ at 2.433 g/cm³", "family": "covalent amorphous films", "design": {"base": "Si", "second": "N", "second_percent": 13, "third": null, "third_percent": 0, "fourth": null, "fourth_percent": 0, "packing": 100}, "nominal_atomic_percent": {"N": 13.0, "Si": 87.0}, "method": "One cell of this glass, which learned potentials quenched from the melt and DFT then relaxed. One cell's values scatter about the glass's. Springs hindered gas molecules from forming while it was hot, and where there is Si they also hinder any O from bonding to C or H. The density is an input. So fast a quench leaves far more dangling bonds than a real film has, and the composition may really crystallise or unmix. VASP then calculated the cells in r²SCAN+rVV10 at one k-point, without spin. A cell counts as relaxed if no force is over 0.15 eV/Å. A learned potential proposes how the ions follow a strain or a field, and directions in which it slides are pinned. That can leave one cell's modulus a fifth too high. The moduli are Voigt's averages, an upper bound. Neighbours are counted within 0.4 Å of the sum of their covalent radii but not across four-membered rings, and their means are over the atoms other than hydrogen. The mean bond length averages each kind of bond's median, and leaves out bonds to hydrogen. The formation energy is from the elements' crystals and molecules, whose runs had their own cutoff and k-meshes, with no correction. The electrons' responses are plain r²SCAN's. The spectrum is of independent electrons on a finer mesh, with the empty bands raised by HSE06's shift. The index is at 633 nm, from ε∞ in a finite field, with that spectrum's dispersion. A defect's absorption can pull a cell's index below √ε∞.", "check_against_measurements": {"summary": "Against measurements on deposited films, at their measured densities, this method's mean error, and its root-mean-square error in a change, were: Young's modulus 15% high and 31% (9 cases, and 4 with no value); index 31% high and 76% (10 cases, and 7 with no value); dielectric constant κ 4% low and 23% (13 cases, and 1 with no value). Over amorphous materials of all sorts, they were 1% high and 2% for 50 bond lengths, and 1% high and 13% for 53 coordination numbers. The index did no better than predicting no change. No formation energy or thermal conductivity was compared.", "properties": {"Young's modulus": {"bar": "missed, with an error in a change of 31%, against a bar of 22% and 143% for predicting no change", "least_change_taken_as_resolved": "37%"}, "dielectric constant κ": {"bar": "missed, with an error in a change of 23%, against a bar of 15% and 40% for predicting no change", "least_change_taken_as_resolved": "27%"}, "mean bond length": {"bar": "missed, with an error in a change of 2.7% among films, against a bar of 2% and 22% for predicting no change", "least_change_taken_as_resolved": "4%"}, "mean coordination number": {"bar": "missed, with an error in a change of 13% (15% among films), against a bar of 10% and 69% for predicting no change", "least_change_taken_as_resolved": "17%"}}, "failed": {"refractive index": "an error in a change of 76%, against a bar of 3.5% and 18% for predicting no change"}}, "atoms_in_the_cell": {"N": 12, "Si": 85}, "density_g_per_cm3": 2.433, "youngs_modulus_gpa": 133.972, "mean_coordination": 3.876, "mean_bond_length_angstrom": 2.244, "formation_energy_ev_per_atom": 0.03, "pressure_gpa": -0.044, "bulk_modulus_gpa": 94.583, "shear_modulus_gpa": 52.998, "hse06_gap_between_levels_at_gamma_ev": 0.245, "failures": ["It gave no response to a field. Its gap in r²SCAN is under 0.25 eV, which is too narrow for a finite field."], "structure_from_the_learned_potential": {"cubic_cell_side_angstrom": 12.037, "positions_angstrom": {"N": [[4.708, 2.46, 1.199], [2.328, 10.37, 5.91], [2.059, 7.302, 6.153], [4.6, 4.831, 11.38], [2.874, 5.337, 3.93], [4.97, 5.014, 2.037], [5.53, 6.038, 4.5], [5.033, 7.793, 12.03], [2.633, 9.399, 0.936], [4.074, 7.603, 2.549], [0.958, 7.999, 8.748], [4.366, 8.574, 5.118]], "Si": [[5.21, 2.338, 7.197], [4.09, 9.087, 3.488], [9.12, 12.007, 2.792], [5.469, 10.639, 9.119], [8.636, 2.088, 5.913], [0.49, 11.496, 8.65], [1.711, 2.329, 5.593], [1.678, 9.466, 9.418], [10.135, 5.998, 5.754], [0.885, 2.986, 2.046], [5.186, 6.412, 10.957], [11.266, 10.49, 11.968], [10.435, 8.547, 10.904], [10.545, 8.34, 2.778], [2.004, 9.539, 2.615], [9.886, 8.158, 5.002], [7.594, 10.796, 4.109], [7.086, 1.962, 8.668], [3.782, 9.155, 8.495], [9.962, 0.422, 11.345], [7.818, 5.741, 7.682], [4.941, 11.859, 11.08], [7.987, 0.457, 0.808], [2.487, 3.618, 3.722], [0.811, 11.504, 2.83], [5.801, 1.949, 10.615], [3.061, 8.795, 6.24], [10.26, 0.113, 8.973], [5.565, 10.874, 2.979], [1.648, 10.106, 11.672], [1.974, 3.455, 10.128], [11.865, 4.777, 4.957], [11.396, 6.441, 11.689], [6.241, 7.443, 7.602], [8.123, 8.253, 10.597], [6.223, 10.928, 0.742], [6.095, 2.312, 5.061], [4.223, 6.865, 8.818], [1.912, 6.799, 7.864], [4.325, 6.03, 3.247], [1.606, 6.314, 4.697], [10.833, 10.563, 2.192], [6.531, 4.58, 4.389], [0.76, 7.502, 2.772], [6.616, 8.657, 0.336], [1.515, 6.514, 0.689], [7.565, 4.248, 9.414], [3.533, 7.887, 0.885], [7.712, 8.475, 4.279], [10.148, 1.662, 4.097], [5.795, 7.561, 5.33], [4.324, 3.701, 10.069], [7.709, 11.887, 6.171], [1.858, 0.967, 1.423], [10.232, 4.623, 0.976], [9.768, 3.409, 9.664], [0.032, 3.348, 6.804], [6.459, 2.385, 0.799], [8.186, 5.72, 1.067], [6.651, 4.394, 2.087], [4.131, 4.112, 0.843], [7.464, 6.029, 10.903], [0.953, 4.723, 8.445], [5.411, 4.517, 8.165], [1.895, 1.205, 9.403], [7.349, 9.286, 8.662], [0.682, 10.982, 6.339], [8.334, 4.515, 5.778], [2.642, 0.147, 11.366], [0.264, 0.658, 4.769], [10.202, 2.158, 7.746], [3.044, 1.464, 7.33], [4.662, 0.645, 4.112], [3.579, 11.666, 5.985], [1.848, 4.223, 0.399], [10.709, 2.687, 11.613], [10.955, 3.665, 3.043], [5.62, 11.925, 7.208], [9.021, 10.655, 7.638], [11.259, 8.328, 8.633], [10.837, 9.55, 6.648], [3.688, 1.944, 2.511], [10.031, 6.491, 8.013], [8.219, 7.833, 2.057], [11.109, 5.29, 9.639]]}}, "structure_relaxed_by_dft": {"cubic_cell_side_angstrom": 12.037, "positions_angstrom": {"N": [[4.701, 2.433, 1.203], [2.319, 10.392, 5.901], [2.049, 7.313, 6.143], [4.578, 4.81, 11.397], [2.872, 5.341, 3.923], [4.967, 5.005, 2.034], [5.528, 6.043, 4.493], [5.047, 7.779, 12.031], [2.636, 9.409, 0.94], [4.076, 7.604, 2.542], [0.975, 8.001, 8.749], [4.366, 8.585, 5.116]], "Si": [[5.249, 2.305, 7.164], [4.087, 9.09, 3.48], [9.126, 12.0, 2.786], [5.454, 10.642, 9.118], [8.611, 2.09, 5.865], [0.49, 11.492, 8.653], [1.714, 2.359, 5.597], [1.685, 9.466, 9.443], [10.133, 5.973, 5.809], [0.86, 3.024, 2.096], [5.168, 6.39, 10.948], [11.281, 10.488, 11.972], [10.448, 8.558, 10.903], [10.543, 8.336, 2.778], [2.004, 9.558, 2.631], [9.877, 8.124, 5.009], [7.605, 10.783, 4.099], [7.095, 1.948, 8.691], [3.77, 9.168, 8.495], [9.983, 0.431, 11.359], [7.777, 5.724, 7.724], [4.917, 11.856, 11.088], [7.991, 0.438, 0.807], [2.503, 3.611, 3.708], [0.805, 11.516, 2.842], [5.794, 1.939, 10.624], [3.052, 8.805, 6.231], [10.25, 0.113, 8.981], [5.577, 10.849, 2.965], [1.646, 10.118, 11.681], [1.951, 3.457, 10.126], [11.853, 4.78, 4.977], [11.404, 6.465, 11.689], [6.218, 7.435, 7.614], [8.137, 8.238, 10.578], [6.222, 10.913, 0.73], [6.155, 2.315, 5.028], [4.223, 6.872, 8.815], [1.922, 6.804, 7.859], [4.327, 6.032, 3.236], [1.598, 6.317, 4.687], [10.839, 10.561, 2.201], [6.549, 4.597, 4.374], [0.759, 7.51, 2.771], [6.633, 8.645, 0.343], [1.525, 6.518, 0.69], [7.641, 4.22, 9.46], [3.535, 7.888, 0.883], [7.711, 8.465, 4.285], [10.137, 1.667, 4.082], [5.788, 7.561, 5.338], [4.305, 3.656, 10.096], [7.719, 11.872, 6.161], [1.841, 0.996, 1.442], [10.218, 4.652, 0.957], [9.857, 3.428, 9.636], [0.028, 3.342, 6.825], [6.453, 2.363, 0.808], [8.169, 5.731, 1.05], [6.657, 4.395, 2.071], [4.118, 4.088, 0.86], [7.452, 6.034, 10.88], [0.947, 4.743, 8.438], [5.475, 4.4, 8.203], [1.897, 1.207, 9.392], [7.351, 9.28, 8.647], [0.662, 11.008, 6.331], [8.313, 4.525, 5.801], [2.626, 0.169, 11.37], [0.246, 0.699, 4.766], [10.203, 2.154, 7.717], [3.05, 1.485, 7.32], [4.7, 0.628, 4.099], [3.568, 11.694, 5.964], [1.831, 4.216, 0.414], [10.72, 2.698, 11.615], [10.915, 3.695, 3.04], [5.6, 11.875, 7.171], [9.034, 10.649, 7.629], [11.273, 8.35, 8.624], [10.846, 9.54, 6.629], [3.692, 1.918, 2.531], [9.976, 6.553, 8.037], [8.216, 7.832, 2.064], [11.108, 5.354, 9.623]]}}, "run_times": ["melt and quenches on learned NEPs in LAMMPS, and an anneal on PET-MAD-S 1.6, 6 runs (97 to 104 atoms): 3,717 to 4,444 s each on 4 vCPUs (AMD EPYC).", "r²SCAN+rVV10 relaxation in VASP, 6 runs (97 to 104 atoms): 528 to 1,366 s each on 16 vCPUs (AMD EPYC).", "r²SCAN response to a field in VASP, 2 runs (97 to 104 atoms): 1,667 to 1,901 s each on 16 vCPUs (AMD EPYC).", "r²SCAN+rVV10 force constants in VASP, 2 runs (97 to 104 atoms): 730 to 863 s each on 16 vCPUs (AMD EPYC, Intel Xeon).", "r²SCAN+rVV10 elastic constants in VASP, 6 runs (97 to 104 atoms): 841 to 2,030 s each on 16 vCPUs (AMD EPYC, Intel Xeon).", "HSE06 levels in VASP, 4 runs (97 to 104 atoms): 113 to 334 s each on 16 vCPUs (AMD EPYC).", "r²SCAN optical spectrum in VASP, 4 runs (97 to 104 atoms): 424 to 706 s each on 16 vCPUs (AMD EPYC, Intel Xeon).", "r²SCAN response to a field in VASP, with no result, 2 runs: 99 to 105 s each on 16 vCPUs (AMD EPYC)."]}